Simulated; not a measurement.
{"formula": "Ca3Fe2Si3O12", "space_group": "Ia-3d", "property": "relaxed structure and ground state", "method": {"name": "rev-vdW-DF2", "program": "VASP 6.6.1", "in_general": "The crystal is relaxed with density functional theory in VASP, a plane-wave PAW code, using rev-vdW-DF2, a nonlocal van der Waals functional, with spin. DFT starts from a learned potential's guess (PET-MAD or PET-OMat) where that lies near the starting structure, and from the starting structure too where the guess goes far. A few collinear magnetic orders are tried wherever a moment survives, and the relaxation keeps the starting symmetry unless such an order lowers it. All this is at 0 K, for perfectly ordered crystals, without zero-point energy, spin–orbit coupling or a Hubbard U. VASP gives the energies, forces and stresses, and our own optimiser moves the atoms and the cell, with the stress corrected for the finite cutoff.", "caveats": ["This functional's exchange is a GGA's, which makes a magnetic insulator's gap far too narrow, or closes it. In our test rev-vdW-DF2 gave NiCl₂ 1.0 eV, where HSE06 gave 4.2."]}, "notes": ["This functional's exchange is a GGA's, which makes a magnetic insulator's gap far too narrow, or closes it. In our test rev-vdW-DF2 gave NiCl₂ 1.0 eV, where HSE06 gave 4.2."], "structure": {"cell": {"a": 12.101}, "sites": [["Ca", "24c", 0.125, 0, 0.25], ["Fe", "16a", 0, 0, 0], ["Si", "24d", 0.375, 0, 0.25], ["O", "96h", 0.0391, 0.0501, 0.6557]], "relaxed_in": "rev-vdW-DF2", "starting_structure": "a measured one from the Crystallography Open Database", "before_relaxation": {"space_group": "Ia-3d", "cell": {"a": 12.064}, "sites": [["Ca", "24c", 0.125, 0, 0.25], ["Fe", "16a", 0, 0, 0], ["Si", "24d", 0.375, 0, 0.25], ["O", "96h", 0.0393, 0.0486, 0.6554]]}}, "values": {"volume_Å3_per_atom": 11.08, "density_g_per_cm3": 3.81, "formation_energy_eV_per_atom": -2.722, "band_gap_eV": 0.96, "least_direct_gap_eV": 0.96, "magnetic_order": "antiferromagnetic", "net_spin_moment_μB_per_formula_unit": 0.0, "largest_atomic_spin_moment_μB": 3.83}, "measured": ["Measured at an unlisted temperature: a = 12.064 Å (Pilati et al., Acta Crystallographica B, 1996; COD 2101484). The relaxed volume is 0.9% larger. In the measured cell, the relaxed fractional coordinates put every atom within 0.02 Å of its measured place."], "notes_on_the_results": {"notes": ["Relaxed Ca₃Fe₂Si₃O₁₂: space group Ia-3d, 80 atoms in the primitive cell, 11.08 Å³ per atom, 3.81 g/cm³", "Neighbours: Ca has 8 O (4 at 2.37 and 4 at 2.49 Å). Fe has 6 O at 2.04 Å [FeO₆ octahedron]. Si has 4 O at 1.66 Å [SiO₄ tetrahedron, angles 102 to 113°]. O has 1 Si at 1.66 Å, 1 Fe at 2.04 Å (Si–O–Fe 132°) and 2 Ca at 2.37 and 2.49 Å. The shortest Ca–Si distance is 3.03 Å, Ca–Fe 3.38 Å, Fe–Si 3.38 Å, Ca–Ca 3.71 Å and Si–Si 3.71 Å.", "Formation energy: −2.722 eV per atom, from fcc Ca (space group Fm-3m), ferromagnetic bcc Fe (space group Im-3m), Si (space group Fd-3m) and O₂ molecules.", "Magnetism: antiferromagnetic, with no net moment. Spins are opposed in half of the Fe–Fe pairs at 5.24 Å and in 2/3 at 6.05 Å. The moments within atomic spheres, whose radii are about 0.4 of each atom's shortest bond and so grow with it, are Fe ±3.83, O ±0.10 μB. A doubled cell would be over our limit of 80 atoms, so spins that are one cell apart were parallel in every start.", "This is the lowest state found from five collinear starts. On the structure relaxed from parallel spins, rougher runs with fewer k-points give the states these energies in meV per Fe, by the share of Fe–Fe pairs that are opposed: this order (half at 5.24 Å), −22; all at 5.24 Å, −21; parallel, 0; no moments, +955. With the full k-points, and relaxed only where that promised a gain, this state lies 22 meV per Fe below parallel spins. Relaxing this order promised next to no gain, so its structure is the one to which the parallel start relaxed. In the list, the state at +955 is a metal.", "Band gap (rev-vdW-DF2): 0.96 eV, direct, at Γ. The valence bands are as high at N, to within 0.01 eV."]}, "run_times": {"this_calculation": ["The learned potential PET-OMat, first guess at the structure, which DFT may not use (80 atoms): 8 s on 4 vCPUs (Intel Xeon).", "VASP, rev-vdW-DF2 single point, 12 runs (80 atoms): from 8.4 min (3×3×3 k-mesh, light settings) to 34 min (3×3×3 k-mesh, spin-polarised) on 32 vCPUs, summing to 3.5 h.", "The learned potential PET-OMat, finite-difference Hessian to precondition DFT's relaxation, 3 runs (80 atoms): 12 to 19 s each on 4 vCPUs (AMD EPYC), summing to 47 s.", "VASP, rev-vdW-DF2 relaxation, 3 runs (80 atoms, 3×3×3 k-mesh): from 21 min (3 steps) to 47 min (spin-polarised, 3 steps) on 32 vCPUs (AMD EPYC), summing to 91 min.", "VASP, rev-vdW-DF2 single point with band energies (80 atoms, 3×3×3 k-mesh, bands at 83 k-points, spin-polarised): 5.1 h on 32 vCPUs (AMD EPYC).", "Together these used 324 vCPU-hours."]}}